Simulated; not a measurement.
{"formula": "TiVPt6", "space_group": "P4/mmm", "property": "magnetic ground state among collinear orders", "method": {"name": "r²SCAN", "program": "dft", "known_error": "On metals of V to Ni other than oxides and halides in our tests, it told rightly whether a magnet has a net moment or is an antiferromagnet in 82 of 96, made strong magnets' net moments 14% too large on average, and gave moments to 13 of 22 that have no magnetic order. Its competing phases and elements may have used any of our builds. Put on one zero, their energies agreed within 0.13 meV per atom in nine of ten, but about one magnetic run in fifty ended in another state."}, "notes": ["The moments are spins alone, and a site's is that within a sphere whose radius is about 0.4 of its atom's shortest bond.", "A label such as Pt1 counts that element's sites, in the structure's order.", "The values with spin–orbit coupling rest on a further run, with no atom moved and the spins started along c. All the others leave it out.", "The polarisation is averaged over about 0.1 eV.", "Moments that are too large can reverse the polarisation's sign, as they do in iron.", "In our tests r²SCAN made most magnetic metals' net moments too large, a few by over half. A weak moment can be several times too large, and even a large one may not be real."], "caution": "Some of these results are doubtful; see the notes after them.", "structure": {"cell": {"a": 3.912, "c": 7.825}, "sites": [["Ti", "1a", 0, 0, 0], ["V", "1b", 0, 0, 0.5], ["Pt", "1c", 0.5, 0.5, 0], ["Pt", "1d", 0.5, 0.5, 0.5], ["Pt", "4i", 0, 0.5, 0.2489]], "relaxed_in": "r²SCAN", "starting_structure": "a calculated one from the Alexandria database"}, "values": {"magnetic_order": "ferromagnetic", "kind_of_order_is_decided_in_this_method": true, "net_moment_μB_per_formula_unit": 1.65, "magnetisation_T": 0.16, "site_moments_μB": {"Ti": 0.07, "V": 1.76, "Pt1": -0.05, "Pt2": -0.05, "Pt3": -0.05}, "spin_polarisation_at_fermi_level_percent": 46, "with_spin_orbit": {"sizes_of_spin_moments_μB": {"V": 1.73}, "net_spin_moment_μB_per_formula_unit": 1.6}, "without_it_on_the_same_k_points": {"sizes_of_spin_moments_μB": {"V": 1.73}, "net_spin_moment_μB_per_formula_unit": 1.57}, "list_of_orders": [{"order": "parallel spins", "energy_meV_per_magnetic_atom": 0}, {"order": "spins opposed in none of the V–V pairs at 3.91 Å and all at 7.83 Å", "energy_meV_per_magnetic_atom": 12.0}, {"order": "spins opposed in 1/4 of the V–V pairs at 3.91 Å and none at 7.83 Å", "energy_meV_per_magnetic_atom": 35}, {"order": "spins opposed in all of the V–V pairs at 3.91 Å and all at 7.83 Å", "energy_meV_per_magnetic_atom": 67}]}, "ground_state": {"method": "r²SCAN", "program": "dft", "energy_above_hull_meV_per_atom": 2}, "notes_on_the_results": {"notes": ["By their coarse meshes of k-points, the list's energies can be several meV off.", "This is the lowest state found from eight collinear starts. The list's distances and energies, per V, are from rougher runs with fewer k-points, on the structure relaxed from parallel spins. With the full k-points, and relaxed only where that promised a gain, the best other state lies 10.6 meV per V higher. The list leaves out further states, from +68 up."]}}